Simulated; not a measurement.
{"formula": "S", "space_group": "P2_12_12_1", "property": "effective masses", "method": {"name": "r²SCAN+rVV10 without spin–orbit coupling or phonons, as the bare bands' conductivity masses, averaged over each edge's carriers at 300 K", "program": "The DFT code and BoltzTraP2 26.3.1", "known_error": "In our tests against HSE06 with spin–orbit coupling, r²SCAN's mean masses were 8% off for the electrons of 12 semiconductors and 13% off for the holes of nine, which were mostly too light."}, "notes": ["A carrier's mass is the harmonic mean over directions.", "The distance to the next band is the least at one k-point, among the states within 0.1 eV of the edge.", "Coordinates of k are in the reciprocal axes of the conventional cell.", "The remaining notes are on the crystal's structure and ground state.", "A crystal with this formula and space group has been made, but this one began from another, predicted structure, and needn't have the same arrangement of atoms.", "Another structure of this formula, a measured one (COD 9011362) in space group Fddd, made of separate S₈ molecules, lies 29 meV per atom below the crystal.", "The gap in r²SCAN+rVV10 is typically 20 to 30% too narrow, by our tests."], "caution": "The crystal's structure or ground state is in some doubt; see the notes after the results.", "values": {"electron_mass_mₑ": 0.91, "electron_masses_by_direction_mₑ": {"along b": 0.66, "along c": 0.74, "along a": 2.3}, "electron_density_of_states_mass_mₑ": 1.0, "effective_density_of_conduction_states_at_300_K_per_cm3": 2.7e+19, "conduction_bottom_at": "Γ", "distance_to_the_next_conduction_band_eV": 0.15, "hole_mass_mₑ": 2.0, "hole_masses_by_direction_mₑ": {"along b": 1.0, "along a": 3.8, "along c": 4.0}, "hole_density_of_states_mass_mₑ": 3.4, "effective_density_of_valence_states_at_300_K_per_cm3": 1.6e+20, "valence_top_at": "near k = (0.33, 0, 0)", "distance_to_the_next_valence_band_eV": 0.0}, "structure": {"cell": {"a": 7.056, "b": 6.782, "c": 8.197}, "sites": [["S", "4a", 0.0083, 0.156, 0.0868], ["S", "4a", 0.2372, 0.576, 0.3041], ["S", "4a", 0.2883, 0.7686, 0.1086], ["S", "4a", 0.2505, 0.0458, 0.2005]], "relaxed_in": "r²SCAN+rVV10", "starting_structure": "a calculated one from the Alexandria database"}, "ground_state": {"method": "r²SCAN+rVV10", "program": "dft", "energy_above_hull_meV_per_atom": 29, "magnetic_order": "none"}, "notes_on_the_results": {"notes": ["The remaining notes are on the crystal's structure and ground state.", "The crystal's relaxation moved far from the starting structure."]}, "run_times": {"this_property": ["r²SCAN+rVV10 single point with band energies, 6 runs (16 atoms, 36 k-points): from 7 s (bands at 36 k-points) to 25 s (bands at 320 k-points) on 16 vCPUs, summing to 1.8 min.", "r²SCAN+rVV10 single point with band energies (16 atoms, 36 k-points, bands at 1 k-point): 10 s on 4 vCPUs (AMD EPYC).", "BoltzTraP2, band interpolation and Boltzmann transport (16 atoms, 5 bands, 474 irreducible k-points): 14 s on 4 vCPUs (Intel Xeon).", "Together these used 30 vCPU-minutes."]}}